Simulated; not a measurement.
{"formula": "AgNiTiS3", "space_group": "P2_1/m", "property": "electric field gradients and quadrupole couplings", "method": {"name": "r²SCAN", "program": "our DFT code", "known_error": "In our tests on 74 crystals, none a known magnet or with a U, 83 quadrupole couplings lay typically 10% from the measured ones, but small ones can be far off, and in four salts with nearly degenerate d orbitals Fe's Mössbauer splittings were mostly 1.6 to 3 times too large."}, "notes": ["The gradients are for atoms at rest. Vzz is the tensor's principal value of largest size. A coupling is the size of eQVzz/h, for the isotope's tabulated quadrupole moment Q (Stone, IAEA, INDC(NDS)-0833, 2021). A site's number counts its element's sites in the structure's order.", "The gradient at Ni is less sure than the known error says. In our repeats of gradients over 0.3 × 10²¹ V/m² that passed our other checks, our DFT code's and VASP's sizes differed by over a quarter at 17 of 48 sites of Ni and 12 of 44 of Ir, against 4% of all others.", "The gradients are those of the magnetic state, whose order, uneven filling of the orbitals or slight distortion can give a site a gradient or an asymmetry that the structure's symmetry forbids. Where it makes a site's atoms differ, the largest is given. An NQR line leaves out the hyperfine field of that order, which would split it.", "The remaining notes are on the crystal's structure and ground state.", "Without a U, r²SCAN can turn an insulating sulfide or selenide with moments into a metal, as r²SCAN did GaV₄S₈ in our tests, though most such metals had no gap in HSE06 either.", "r²SCAN can give a metal moments that are too large, or that the real one lacks, and can choose the wrong order."], "caution": "Some of these results are doubtful; see the notes after them.", "values": {"sites": {"Ag": {"Vzz_1e21_V_per_m2": 8.62, "asymmetry": 0.19}, "Ni": {"Vzz_1e21_V_per_m2": -4.26, "asymmetry": 0.37, "isotope": "61Ni", "quadrupole_coupling_size_MHz": 16.7, "highest_NQR_line_MHz": 8.52}, "Ti": {"Vzz_1e21_V_per_m2": 1.55, "asymmetry": 0.5, "Vzz_axis": "at 71° to its shortest bond (to S)", "isotope": "49Ti", "quadrupole_coupling_size_MHz": 9.27, "highest_NQR_line_MHz": 1.94}, "S1": {"Vzz_1e21_V_per_m2": 5.33, "asymmetry": 0.06, "isotope": "33S", "quadrupole_coupling_size_MHz": 8.95, "highest_NQR_line_MHz": 4.48}, "S2": {"Vzz_1e21_V_per_m2": -4.23, "asymmetry": 0.04, "isotope": "33S", "quadrupole_coupling_size_MHz": 7.1, "highest_NQR_line_MHz": 3.55}, "S3": {"Vzz_1e21_V_per_m2": -2.77, "asymmetry": 0.47, "isotope": "33S", "quadrupole_coupling_size_MHz": 4.65, "highest_NQR_line_MHz": 2.41}}}, "structure": {"cell": {"a": 7.764, "b": 3.454, "c": 8.391, "beta": 106.67}, "sites": [["Ag", "2e", 0.1193, 0.25, 0.139], ["Ni", "2e", 0.4234, 0.25, 0.8913], ["Ti", "2e", 0.8032, 0.25, 0.3387], ["S", "2e", 0.3881, 0.25, 0.6233], ["S", "2e", 0.7211, 0.25, 0.0338], ["S", "2e", 0.9534, 0.25, 0.6498]], "relaxed_in": "r²SCAN", "starting_structure": "a calculated one from the Alexandria database"}, "ground_state": {"method": "r²SCAN", "program": "our DFT code", "energy_above_hull_meV_per_atom": 84, "magnetic_order": "ferromagnetic", "kind_of_order_is_decided_in_this_method": false}, "notes_on_the_results": {"notes": ["At Ag, Ni, S1, S2 and S3, a coarser mesh of k-points may change the gradient by up to a quarter, or by 0.04 × 10²¹ V/m² where it is small.", "The remaining notes are on the crystal's structure and ground state.", "Started from a learned potential's guess instead, DFT relaxes the crystal into another form, with space group P2_1/m and 20.78 Å³ per atom, which is 25 meV per atom lower, and which the energy above the hull doesn't count.", "The magnetic order is undecided, since the lowest states are too close to rank with confidence."]}, "run_times": {"this_property": ["Our DFT code, r²SCAN single point with electric field gradients, 2 runs (12 atoms, spin-polarised): 55 s (400 k-points) and 1.9 min (882 k-points) on 16 vCPUs (AMD EPYC)."]}}